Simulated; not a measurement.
{"reaction": "AlF(OH)2 → Al(OH)2 + F", "what": "Loss of F from fluorodihydroxoaluminium as a radical, in the gas", "ligands": {"OH": "hydroxo"}, "about": "Each species is calculated as one uncharged molecule in vacuum, in its lowest form found, whatever its form in a real solid, liquid or vapour. Molecules are chosen to fill series, and some have never been made.", "series": ["Loss of F from MF(OH)2 as a radical, in the gas", "Loss of X from Al(OH)2X as a radical, in the gas", "Loss of F from AlFZ2 as a radical, in the gas", "Loss of F from AlFₙ(OH)₃₋ₙ as a radical, in the gas"], "method": {"program": "The DFT code, in Gaussian basis sets, with all electrons and scalar relativity (X2C).", "structures": "Shapes, conformers and spins were searched with the learned potential OrbMol-v2. The lowest few of each spin were then relaxed in PBE0-D3(BJ), which also gave the harmonic vibrations. That used x2c-TZVPPall on C and H, and the energies' basis on other atoms.", "energies": "Single points on those structures, each with a search for lower electronic states, in x2c-TZVPPall (quadruple zeta from K on) with added diffuse functions, and with no counterpoise correction. Open shells are unrestricted, and so is a singlet where that lowers it. Each species has the spin that is lowest in ωB97M-V, which is the main method. ωB97M(2) is a double hybrid.", "CCSD(T)": "On restricted Hartree–Fock orbitals, in x2c-TZVPPall, plus MP2's change on going to x2c-QZVPPall with added diffuse functions. Hf to Hg instead have cc-pwCVTZ-PP and cc-pwCVQZ-PP, with core potentials. The valence is correlated, with any shells just under it, and the rest is frozen. It isn't extrapolated to a complete basis.", "thermal_terms": "An ideal gas at 1 bar, of rigid rotors with PBE0-D3(BJ)'s unscaled harmonic vibrations. The entropy of modes under about 100 cm⁻¹ is damped by Grimme's formula. Only one conformer counts, so entropies and free energies of floppy molecules are rough. All the methods share these terms, and the spin–orbit shift.", "charges_and_bond_orders": "Intrinsic charges and spin populations come from the DFT code's own form of intrinsic atomic orbitals, and bond orders are Wiberg–Mayer indices in similar orbitals.", "spin_orbit_coupling": "Only degenerate radicals' first-order lowering is counted, from their PBE0 orbitals, or for a free atom from the DFT code's built-in PBE atom."}, "check_against_measurements": "This reaction counts as unchecked, as the check had too few cases like it. On 36 measured main-group bond enthalpies (nearly all to H, halogens or alkyls, and none of them to Ga or In), ωB97M-V is off by a mean of 10 kJ/mol (3.1%), and passes the marks that were set beforehand.", "check_of_the_search": "Of 139 random reactions that were searched again, with 2.5 times the effort and other random starts, 0 of 263 species and 2 of 32 saddles came out over 4 kJ/mol lower. The largest fall in a barrier was 41 kJ/mol (13%). The reaction enthalpies moved by a mean of 0.1 kJ/mol (0.04%). That leaves out 1 whose repeat hadn't ended.", "products_less_reactants": {"enthalpy_at_298_K_kJ_per_mol": {"ωB97M-V": 657.3, "PBE0-D3(BJ)": 627.9, "r²SCAN-D4": 638.6, "ωB97M(2)": 647.6, "CCSD(T)": 658.3}, "agreement": "The 5 values agree on its sign. They span 30 kJ/mol, or 5% of ωB97M-V's.", "its_parts_kJ_per_mol": {"ωB97M-V electronic energy": 664.4, "spin–orbit shift": -1.7, "PBE0-D3(BJ) zero-point energy": -9.7, "heating to 298 K": 4.2}, "PBE0-D3(BJ)_entropy_at_298_K_J_per_mol_K": 133, "ωB97M-V_Gibbs_energy_at_1_bar_kJ_per_mol": {"298 K": 618, "500 K": 590, "700 K": 563}, "D3(BJ)_dispersion's_part_of_PBE0's_value_kJ_per_mol": 1.0}, "the_broken_bond_in_PBE0-D3(BJ)": {"ligand": "F", "distances_Å": {"Al–F": 1.642}, "bond_order": 0.65, "relaxed_force_constant_N_per_m": 473, "ligand's_intrinsic_charge_e": -0.61, "ligand's_Bader_charge_e": -0.87, "electronic_energy_to_part_the_unrelaxed_fragments_kJ_per_mol": 636, "their_relaxation_afterwards_kJ_per_mol": {"the rest": -2, "the ligand": 0}}, "ceilings_on_the_rate": {"method": "A rough ceiling, as no path was searched: the equilibrium constant, times the rate at which the two products would rejoin if every collision of hard spheres 5 Å across did so, and at most kT/h. A barrier to rejoining, a change of spin or the need to line up makes the real rate lower, perhaps by powers of ten. It's the forward rate alone, in the high-pressure limit, so a small molecule at a reactor's pressure can be far slower, and a surface far faster. The rates aren't checked against measurements, and an error of 10 kJ/mol changes one 8-fold at 300 °C. The methods share their entropies, whose error can be tenfold too, and isn't in the spread.", "200 °C": {"log10_of_the_rate_per_s": {"ωB97M-V": -55.6, "PBE0-D3(BJ)": -52.3, "r²SCAN-D4": -53.5, "ωB97M(2)": -54.5, "CCSD(T)": -55.7}, "spread_across_methods_in_powers_of_ten": 3.4, "in_ωB97M-V": {"set_by": "the products' parting", "ΔH_kJ_per_mol": 658, "log10_of_the_prefactor_of_exp(−ΔH/RT)_per_s": 17.1}}, "300 °C": {"log10_of_the_rate_per_s": {"ωB97M-V": -42.9, "PBE0-D3(BJ)": -40.3, "r²SCAN-D4": -41.2, "ωB97M(2)": -42.1, "CCSD(T)": -43.0}, "spread_across_methods_in_powers_of_ten": 2.8, "in_ωB97M-V": {"set_by": "the products' parting", "ΔH_kJ_per_mol": 658, "log10_of_the_prefactor_of_exp(−ΔH/RT)_per_s": 17.0}}, "400 °C": {"log10_of_the_rate_per_s": {"ωB97M-V": -34.1, "PBE0-D3(BJ)": -31.8, "r²SCAN-D4": -32.6, "ωB97M(2)": -33.3, "CCSD(T)": -34.1}, "spread_across_methods_in_powers_of_ten": 2.4, "in_ωB97M-V": {"set_by": "the products' parting", "ΔH_kJ_per_mol": 658, "log10_of_the_prefactor_of_exp(−ΔH/RT)_per_s": 17.0}}}, "species": [{"species": "AlF(OH)2", "name": "fluorodihydroxoaluminium", "formula": "H2AlFO2", "spin": "singlet", "starts_relaxed": {"by the learned potential": 32, "by DFT, until clearly higher": 5}, "in_PBE0-D3(BJ)": {"bonds_to_the_centre": [{"ligand": "F", "count": 1, "distances_Å": {"Al–F": 1.642}, "bond_order": 0.65, "relaxed_force_constant_N_per_m": 473, "ligand's_intrinsic_charge_e": -0.61}, {"ligand": "OH", "count": 2, "distances_Å": {"Al–O": 1.682}, "bond_order": 0.81, "relaxed_force_constant_N_per_m": 424, "ligand's_intrinsic_charge_e": -0.51}], "angles_degrees": {"F–Al–O": [118, 121], "O–Al–O": [121]}, "centre's_charge_e": {"intrinsic": 1.62, "Bader": 2.54}, "dipole_moment_D": 1.88, "highest_filled_level_eV": -9.44, "orbital_gap_eV": 8.3, "zero_point_energy_kJ_per_mol": 79.4, "entropy_at_298_K_J_per_mol_K": 306, "strongest_harmonic_infrared_bands_[cm⁻¹,km/mol]": [[331, 269], [636, 208], [932, 182], [961, 171], [3984, 186]], "atoms_Å": "Al 0.000 0.000 0.000; F 0.265 -1.567 0.411; O 0.673 0.659 -1.394; H 1.227 0.178 -2.003; O -0.966 0.921 1.018; H -1.174 1.837 0.855"}}, {"species": "Al(OH)2", "name": "dihydroxoaluminium", "formula": "H2AlO2", "spin": "doublet", "⟨S²⟩_in_ωB97M-V": 0.751, "starts_relaxed": {"by the learned potential": 32, "by DFT, until clearly higher": 4}, "in_PBE0-D3(BJ)": {"bonds_to_the_centre": [{"ligand": "OH", "count": 2, "distances_Å": {"Al–O": 1.698}, "bond_order": 0.86, "relaxed_force_constant_N_per_m": 381, "ligand's_intrinsic_charge_e": -0.5}], "angles_degrees": {"O–Al–O": [116]}, "centre's_charge_e": {"intrinsic": 1.0, "Bader": 1.7}, "centre's_intrinsic_spin_population": 0.83, "dipole_moment_D": 2.29, "highest_filled_level_eV": -5.98, "orbital_gap_eV": 3.4, "zero_point_energy_kJ_per_mol": 69.7, "entropy_at_298_K_J_per_mol_K": 281, "strongest_harmonic_infrared_bands_[cm⁻¹,km/mol]": [[327, 147], [580, 176], [643, 198], [902, 97], [3973, 190]], "atoms_Å": "Al 0.000 0.000 0.000; O 0.151 1.330 -1.045; H 0.980 1.589 -1.441; O -1.558 -0.302 0.604; H -1.755 -1.022 1.197"}}, {"species": "F", "name": "fluorine atom", "formula": "F", "smiles": "[F]", "spin": "doublet", "⟨S²⟩_in_ωB97M-V": 0.752}], "run_times": ["search over shapes, conformers and spins, with the learned potential OrbMol-v2, 2 runs (5 to 6 atoms): 23 to 29 s each on 4 vCPUs (AMD EPYC, Intel Xeon).", "PBE0-D3(BJ) relaxations and vibrations, in the DFT code, 3 runs (1 to 6 atoms): 4 to 106 s each on 4 vCPUs (AMD EPYC).", "single points in four functionals, with PBE0's charges and bond orders, in the DFT code, 3 runs (1 to 6 atoms): 3 to 31 s each on 4 vCPUs (AMD EPYC).", "CCSD(T) in a triple-zeta basis, and MP2 in a quadruple-zeta one, in the DFT code (6 atoms): 11 s on 8 vCPUs (Intel Xeon).", "CCSD(T) in a triple-zeta basis, and MP2 in a quadruple-zeta one, in the DFT code, 2 runs (1 to 5 atoms): 4 to 14 s each on 4 vCPUs (AMD EPYC).", "PBE0-D3(BJ) single points of the two unrelaxed fragments, in the DFT code (5 atoms): 6 s on 4 vCPUs (AMD EPYC)."]}